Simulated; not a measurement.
{"formula": "Zr3Cu4Al2", "space_group": "C2/m", "property": "orbital make-up of the electronic states", "method": {"name": "r²SCAN, with Löwdin's projections of the states", "program": "our DFT code", "known_error": "In our tests on 61 crystals, our DFT code and VASP agreed within 0.05 eV on a centre and 1 point on a share nine times in ten, but another choice of orbitals often changes a share by 10 to 60% of itself, and typically moves a centre by 0.1 eV, or by 0.3 for an early metal's d and 0.7 for a metal's p."}, "notes": ["Our DFT code projects the states on free atoms' orbitals, made orthogonal by Löwdin's method, and our own script averages over energy, so counts and shares are approximate.", "A shell's centre is the mean energy of the middle 80% of its filled states, over all its element's atoms, and its marks are the means around their 10% and 90% points. Its count includes its share of the bonds, so a formally empty shell has one too.", "Energies are from the Fermi level, and states are counted down to −12 eV, or −17 for Zr 4d and Al 3p. A shell may have gaps between its marks, so its centre is a mean and needn't be a level. Weight in a distant band can pull a mark far out, and the centre too.", "Densities of states are of both spins, and are converged to about 5%, except beside narrow peaks and in dips. Those at the Fermi level are averaged over about 0.1 eV, so beside a steep edge they take in its tail.", "The rest of the states lies in shells that aren't named, such as most elements' outer s, or in no orbital, as between the atoms. Most metals' empty p shells aren't projected on, so their neighbours' counts and shares take in part of that weight."], "structure": {"cell": {"a": 9.878, "b": 4.176, "c": 7.987, "beta": 116.09}, "sites": [["Zr", "2a", 0, 0, 0], ["Zr", "4i", 0.3462, 0, 0.3142], ["Cu", "4i", 0.0876, 0, 0.4229], ["Cu", "4i", 0.2903, 0, 0.9535], ["Al", "4i", 0.3693, 0, 0.7036]], "relaxed_in": "r²SCAN", "starting_structure": "a calculated one from the Alexandria database"}, "values": {"filled_shells": {"Zr 4d": {"electrons_per_atom": 3.1, "centre_eV": -2.01, "lower_mark_eV": -4.9, "upper_mark_eV": -0.2}, "Cu 3d": {"electrons_per_atom": 9.6, "centre_eV": -3.35, "lower_mark_eV": -4.1, "upper_mark_eV": -2.4}, "Al 3p": {"electrons_per_atom": 2.7, "centre_eV": -2.47, "lower_mark_eV": -5.4, "upper_mark_eV": -0.4}}, "states_at_the_fermi_level_per_eV_per_atom": 0.7, "mean_states_per_eV_per_atom_in_ranges_from_the_fermi_level": {"−1.5 to 0 eV": 0.71, "−0.3 to 0 eV": 0.81, "0 to 0.3 eV": 0.73, "0 to 1.5 eV": 0.52}, "shares_at_the_fermi_level_percent": {"Zr 4d": 64, "Al 3p": 13, "Cu 3d": 11, "the rest": 12}, "states_at_the_fermi_level_per_eV_per_atom_of_its_element": {"Zr 4d": 1.34, "Cu 3d": 0.17, "Al 3p": 0.4}}, "ground_state": {"method": "r²SCAN", "program": "our DFT code", "energy_above_hull_meV_per_atom": 79, "magnetic_order": "none"}, "notes_on_the_results": {"notes": ["Within 1.5 eV of the Fermi level the density of states, per eV and atom and averaged over about 0.1 eV, is highest (0.95) at −0.30 eV. It stays above half of that from −1.58 to +0.53 eV, which reaches beyond those 1.5 eV. Within 1.5 eV of the Fermi level it is lowest (0.39) at +1.30 eV."]}, "run_times": {"this_property": ["Our DFT code, r²SCAN single point with density of states (9 atoms, 10×10×10 k-mesh, 18×18×18 k-mesh for the density of states): 94 s on 16 vCPUs (AMD EPYC)."]}}